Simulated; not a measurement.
{"formula": "Pt3AgAu2", "space_group": "P-3m1", "property": "Mössbauer parameters", "of": {"nucleus": "197Au"}, "method": {"name": "r²SCAN", "program": "dft", "known_error": "Those of linear gold(I) were 11 to 38% too small, and those of square-planar gold(III) up to 1.9 mm/s off, most of all where the measured one is near zero."}, "notes": ["Spin–orbit coupling is left out, which can move the gradients at and beside Pt and Au. In our tests it moved some heavy elements' by next to nothing, and Bi's in Bi₂Se₃ by over half."], "values": {"sites": {"Au": {"isomer_shift_mm_per_s": null, "quadrupole_splitting_mm_per_s": -0.3, "Vzz_1e21_V_per_m2": -2.84, "asymmetry": 0, "Vzz_axis": "along c"}}}, "structure": {"cell": {"a": 2.814, "c": 14.177}, "sites": [["Pt", "1a", 0, 0, 0], ["Pt", "2d", "1/3", "2/3", 0.3345], ["Ag", "1b", 0, 0, 0.5], ["Au", "2d", "1/3", "2/3", 0.8331]], "relaxed_in": "r²SCAN", "starting_structure": "a calculated one from the Open Quantum Materials Database"}, "ground_state": {"method": "r²SCAN", "program": "dft", "energy_above_hull_meV_per_atom": 27, "magnetic_order": "none"}, "notes_on_the_results": {"notes": ["The parameters are for atoms at rest. Velocities are for the γ ray of 77.3 keV. The splitting has the sign of eQVzz, for the ground level's tabulated quadrupole moment Q of +547 mb (Stone, IAEA, INDC(NDS)-0833, 2021).", "At Au the isomer shift comes out as −0.98 mm/s.", "By Löwdin's projections in the DFT code, Au's d orbitals hold 9.74 electrons, and dxy + dx²−y² − (dxz + dyz)/2 − dz² is +0.02, with z along the axis of Vzz. These counts move charge from anions to cations, so they compare only between sites with like neighbours, and to about 0.03 electron. A positive imbalance makes Vzz more positive, but uneven p orbitals, which aren't counted, often outweigh it.", "The isomer shift is against a source in Pt, from the density at the nucleus by a straight line that is fitted to the measured shifts of 12 sites. It misses those by nearly a fifth of their range, so the shift isn't given as a value."]}, "run_times": {"this_property": ["r²SCAN single point with electric field gradients (6 atoms, 4,500 k-points): 40 s on 4 vCPUs (Intel Xeon).", "r²SCAN single point with electric field gradients on a coarser k-mesh as a check (6 atoms, 2,304 k-points): 41 s on 4 vCPUs (Intel Xeon).", "r²SCAN single point (6 atoms, 972 k-points): 18 s on 4 vCPUs (AMD EPYC).", "Together these used 6.6 vCPU-minutes."]}}